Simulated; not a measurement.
{"formula": "Pb4Zr3TiO12", "space_group": "Pm", "property": "spin–orbit splittings at the band edges", "method": {"name": "r²SCAN with spin–orbit coupling", "program": "dft", "known_error": "In our tests on 11 semiconductors with no atom heavier than tellurium, r²SCAN's split-off energies were typically 5% under the measured ones (in Carrier and Wei, arXiv:cond-mat/0403409), while its gaps are usually too narrow, and its spin splittings have had only one test against measurement (Sakano et al., arXiv:1205.3005)."}, "notes": ["The bands, and so the gap, were made self-consistent with spin–orbit coupling, with no atom moved.", "Coordinates of k are in the reciprocal axes of the conventional cell.", "The remaining notes are on the crystal's structure and ground state.", "In a wide-gap oxide of Ti, V, Nb, Ta, Mo or W, the gap in r²SCAN is typically 0 to 15% below the measured edge of absorption, by our tests.", "With spin–orbit coupling a gap in r²SCAN is usually too narrow, so it needn't be nearer the real one than the gap without."], "values": {"r²SCAN_gap_without_the_coupling_eV": 3.27, "r²SCAN_gap_with_the_coupling_eV": 3.06, "valence_top_at": "near k = (0, 0.04, 0.5)", "conduction_bottom_at": "near k = (0.5, 0.04, 0)", "valence_spin_splitting_meV": 13, "valence_spin_splitting_coefficient_α_eV_Å": 0.28, "conduction_spin_splitting_meV": 16, "conduction_spin_splitting_coefficient_α_eV_Å": 0.35}, "structure": {"cell": {"a": 4.212, "b": 11.591, "c": 5.823, "beta": 91.01}, "sites": [["Pb", "1a", 0, 0, 0], ["Pb", "1b", -0.0028, 0.5, -0.0048], ["Pb", "2c", 0.9923, 0.2619, 0.4875], ["Zr", "1a", 0.5539, 0, 0.4537], ["Zr", "2c", 0.552, 0.2543, 0.9497], ["Ti", "1b", 0.532, 0.5, 0.451], ["O", "1a", 0.0767, 0, 0.4091], ["O", "1b", 0.1089, 0.5, 0.4264], ["O", "2c", 0.0753, 0.2604, 0.916], ["O", "2c", 0.6038, 0.1205, 0.1707], ["O", "2c", 0.6057, 0.3793, 0.6688], ["O", "2c", 0.6053, 0.1352, 0.6739], ["O", "2c", 0.6121, 0.3836, 0.1927]], "relaxed_in": "r²SCAN", "starting_structure": "a calculated one from the Materials Project"}, "ground_state": {"method": "r²SCAN", "program": "dft", "energy_above_hull_meV_per_atom": 31, "magnetic_order": "none"}, "notes_on_the_results": {"notes": ["Without the coupling, neither edge is a threefold level that lies clear of the other bands, so no split-off energy is given.", "Spins at the valence edge: the next level's spin isn't opposed to the edge's. The edge and the nearest level with an opposed spin lie 13 meV apart. The edge lies 0.023 Å⁻¹ from the zone-boundary point k = (0, 0, 0.5), where time reversal makes them meet, and 2.5 meV higher than the band there. Near that point they part by 2αk, with a linear coefficient α of 0.28 eV Å along [0 1 0], 0.16 roughly along [2 0 3], and next to nothing at right angles to both. The spins circle round the point at right angles to k, in Rashba's pattern. Their component along any one axis makes up at most 77% of their squared length, with each direction of k weighted by its splitting squared. By the same measure, Rashba's pattern makes up 91%.", "Spins at the conduction edge: the band's two branches lie 16 meV apart. The edge lies 0.023 Å⁻¹ from the zone-boundary point k = (0.5, 0, 0), where time reversal makes them meet, and 3.6 meV lower than the band there. Near that point they part by 2αk, with a linear coefficient α of 0.35 eV Å along [0 1 0], 0.27 roughly along [2 0 −1], and next to nothing at right angles to both. The spins circle round the point at right angles to k, in Rashba's pattern. Their component along any one axis makes up at most 58% of their squared length, with each direction of k weighted by its splitting squared. By the same measure, Rashba's pattern makes up 87%."]}, "run_times": {"this_property": ["r²SCAN+SOC single point with band energies (20 atoms, 40 k-points, with a search for the band edges over many further k-points): 1.8 min on 16 vCPUs (AMD EPYC)."]}}